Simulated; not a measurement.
{"formula": "NbCo3Ga2", "space_group": "P4/mmm", "property": "altermagnetism and spin splitting", "method": {"name": "r²SCAN", "program": "dft", "known_error": "Its classing of a given order agreed with a second analysis for all 137 antiferromagnets in our tests, so it is as sure as the calculated order and structure."}, "notes": ["The remaining notes are on the crystal's structure and ground state.", "r²SCAN puts the magnetic metals Cr, Fe and Co too low in energy beside many of their compounds, so one that has been made can seem unstable, most of all where that element is among its competing phases.", "r²SCAN can give a metal moments that are too large, or that the real one lacks, and can choose the wrong order."], "structure": {"cell": {"a": 2.852, "c": 9.355}, "sites": [["Nb", "1a", 0, 0, 0], ["Co", "1d", 0.5, 0.5, 0.5], ["Co", "2h", 0.5, 0.5, 0.1877], ["Ga", "2g", 0, 0, 0.3431]], "relaxed_in": "r²SCAN", "starting_structure": "a guess, made by putting other elements into a known structure and scaling its cell"}, "values": {"is_altermagnet": false, "largest_spin_moment_within_a_sphere_μB": 1.35}, "ground_state": {"method": "r²SCAN", "program": "dft", "energy_above_hull_meV_per_atom": 114, "magnetic_order": "antiferromagnetic"}, "notes_on_the_results": {"notes": ["In the calculated order, spins are opposed in all of the Co1–Co1 pairs at 2.85 Å and in all of the Co2–Co2 pairs at 2.85 Å. An element's sites are numbered as they come in the structure. The real crystal's pattern can be another.", "It isn't an altermagnet, since a translation takes one spin's atoms to the other's, which makes the two spins' bands the same at every k-point. None of the orders that were searched is one."]}}